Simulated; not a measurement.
{"formula": "TlDySe2", "space_group": "R-3m", "property": "orbital make-up of the electronic states", "method": {"name": "r²SCAN+rVV10, with Löwdin's projections of the states", "program": "our DFT code", "known_error": "In our tests on 61 crystals, our DFT code and VASP agreed within 0.05 eV on a centre and 1 point on a share nine times in ten, but another choice of orbitals often changes a share by 10 to 60% of itself, and typically moves a centre by 0.1 eV, or by 0.3 for an early metal's d and 0.7 for a metal's p."}, "notes": ["Our DFT code projects the states on free atoms' orbitals, made orthogonal by Löwdin's method, and our own script averages over energy, so counts and shares are approximate.", "A shell's centre is the mean energy of the middle 80% of its filled states, over all its element's atoms, and its marks are the means around their 10% and 90% points. Its count includes its share of the bonds, so a formally empty shell has one too.", "Energies are from the valence-band top, and states are counted down to −17 eV. A shell may have gaps between its marks, so its centre is a mean and needn't be a level. Weight in a distant band can pull a mark far out, and the centre too.", "The shares of the highest filled and the lowest empty state are means over any states that are degenerate with them. Those within 0.3 eV can differ, since a flatter band nearby can outweigh that state.", "The rest of the states lies in shells that aren't named, such as most elements' outer s, or in no orbital, as between the atoms. Most metals' empty p shells aren't projected on, so their neighbours' counts and shares take in part of that weight.", "The d shell of Dy is wide enough to take in part of the neighbours' states, so its weight in the filled states can be too high.", "These states are calculated without spin–orbit coupling, which would split Se 4p and Tl 6p.", "The remaining notes are on the crystal's structure and ground state.", "Dy is calculated as trivalent, with its 4f electrons held in the core, so their moment and levels are left out. Its PAW file is pslibrary's, regenerated with an added f projector that was set by agreement with VASP.", "The gap in r²SCAN+rVV10 is typically 20 to 30% too narrow, by our tests.", "The ground state's values with spin–orbit coupling are our DFT code's without it, plus the changes that VASP finds in r²SCAN, since our DFT code can't add it with our PAW files that hold 4f electrons in the core."], "structure": {"cell": {"a": 4.127, "c": 23.085}, "sites": [["Tl", "3a", 0, 0, 0], ["Dy", "3b", 0, 0, 0.5], ["Se", "6c", 0, 0, 0.2353]], "relaxed_in": "r²SCAN+rVV10", "starting_structure": "a calculated one from the Materials Project"}, "values": {"filled_shells": {"Tl 6s": {"electrons_per_atom": 1.9, "centre_eV": -5.0, "lower_mark_eV": -6.5, "upper_mark_eV": -1.6}, "Tl 6p": {"electrons_per_atom": 0.9, "centre_eV": null, "lower_mark_eV": null, "upper_mark_eV": -2.3}, "Dy 5d": {"electrons_per_atom": 1.8, "centre_eV": null, "lower_mark_eV": null, "upper_mark_eV": -1.8}, "Se 4p": {"electrons_per_atom": 4.6, "centre_eV": -2.73, "lower_mark_eV": -4.5, "upper_mark_eV": -1.5}}, "shares_within_0.3_eV_of_the_valence_band_top_percent": {"Se 4p": 75, "Tl 6s": 21, "Dy 5d": 1, "Tl 6p": 1, "the rest": 2}, "shares_within_0.3_eV_of_the_conduction_band_bottom_percent": {"Dy 5d": 56, "Tl 6p": 21, "Se 4p": 10, "Tl 6s": 1, "the rest": 12}, "shares_of_the_highest_filled_state_percent": {"Se 4p": 77, "Tl 6s": 22, "the rest": 1}, "shares_of_the_lowest_empty_state_percent": {"Dy 5d": 54, "Tl 6p": 20, "Se 4p": 10, "Tl 6s": 1, "the rest": 15}}, "ground_state": {"method": "r²SCAN+rVV10", "program": "our DFT code", "energy_above_hull_meV_per_atom": 0, "magnetic_order_without_4f_moments": "none"}, "notes_on_the_results": {"notes": ["Part of Tl 6p lies far down, among the s bands, which pull its lower mark down to −12.9 eV, and can pull its centre too, which comes out at −5.07 eV, so neither is given as a value.", "Part of Dy 5d lies far down, among the s bands, which pull its lower mark down to −11.9 eV, and can pull its centre too, which comes out at −3.77 eV, so neither is given as a value."]}, "run_times": {"this_property": ["Our DFT code, r²SCAN+rVV10 single point with density of states (4 atoms, 7×7×7 k-mesh, 16×16×16 k-mesh for the density of states): 14 s on 16 vCPUs (AMD EPYC)."]}}